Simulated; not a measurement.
{"formula": "Pr3EuAl4O12", "space_group": "C2", "property": "magnetic ground state among collinear orders", "method": {"name": "r²SCAN", "program": "our DFT code", "known_error": "On compounds whose moments are Eu's in our tests, it told rightly whether a magnet has a net moment or is an antiferromagnet in 40 of 65, gave a net moment to 25 of the 51 antiferromagnets, and gave moments to all 6 that have no magnetic order. Its competing phases and elements may have used any of our builds. Put on one zero, their energies agreed within 0.13 meV per atom in nine of ten, but about one magnetic run in fifty ended in another state."}, "notes": ["The moments are spins alone, and a site's is that within a sphere whose radius is about 0.4 of its atom's shortest bond.", "A label such as O5 counts that element's sites, in the structure's order.", "Pr is calculated as trivalent, with its 4f electrons held in the core, so their moment and levels are left out. Its PAW file is pslibrary's, regenerated with an added f projector that was set by agreement with VASP.", "Beside the open 4f shell of trivalent Ce, Eu or Yb, the gap in r²SCAN usually opens at the 4f levels, and was 4 to 8 times too narrow in our tests on five oxides."], "caution": "Some of these results are doubtful; see the notes after them.", "values": {"magnetic_order_without_the_4f_moments_of_Pr": "ferromagnetic", "kind_of_order_is_decided_in_this_method": false, "net_moment_without_the_4f_moments_of_Pr_μB_per_formula_unit": 6.0, "magnetisation_without_the_4f_moments_of_Pr_T": 0.33, "site_moments_without_the_4f_moments_of_Pr_μB": {"Eu": 6.04, "O5": -0.04}, "list_of_orders_from_another_structure_or_filling": [{"order": "parallel spins", "energy_meV_per_magnetic_atom": 0}, {"order": "spins opposed in none of the Eu–Eu pairs at 5.32 Å, none at 5.35 Å and all at 9.19 Å", "energy_meV_per_magnetic_atom": 0.1}, {"order": "spins opposed in half of the Eu–Eu pairs at 5.32 Å, all at 5.35 Å and none at 9.19 Å", "energy_meV_per_magnetic_atom": 3.5}, {"order": "spins opposed in all of the Eu–Eu pairs at 5.32 Å, none at 5.35 Å and none at 9.19 Å", "energy_meV_per_magnetic_atom": 6.6}]}, "structure": {"cell": {"a": 9.188, "b": 5.354, "c": 9.191, "beta": 109.4}, "sites": [["Pr", "2a", 0, 0, 0], ["Pr", "4c", 0.2499, 0.4944, 0.2514], ["Eu", "2b", 0, 0.5003, 0.5], ["Al", "4c", 0.1244, 0.9961, 0.3759], ["Al", "4c", 0.1258, 0.4966, 0.8741], ["O", "2a", 0, 0.548, 0], ["O", "2b", 0, 0.0568, 0.5], ["O", "4c", 0.0116, 0.2452, 0.2368], ["O", "4c", 0.0141, 0.7422, 0.7321], ["O", "4c", 0.2332, 0.7425, 0.5135], ["O", "4c", 0.2382, 0.2494, 0.0146], ["O", "4c", 0.2473, 0.9444, 0.2492]], "relaxed_in": "r²SCAN", "starting_structure": "a guess, made by putting other elements into another crystal's structure, and relaxing or resizing it with learned potentials"}, "ground_state": {"method": "r²SCAN", "program": "our DFT code", "energy_above_hull_meV_per_atom": 7}, "notes_on_the_results": {"notes": ["By their coarse meshes of k-points, the list's energies can be several meV off.", "The runs in the list of orders had another structure, spin state or filling of the orbitals than the ground state, so their energies don't measure the coupling of its spins.", "The crystal's relaxation began in space group R32 with 20 atoms in the primitive cell, and didn't keep that symmetry.", "r²SCAN puts Eu's filled 4f levels too high, which narrows the gap of a compound of divalent Eu or closes it, and its volume can be 5% too small. It also binds trivalent Eu too weakly, by about 0.6 eV for each Eu atom beyond its usual error, in our test against measurement. Pr's filled 4f level can really lie above the anions' bands, and narrow the gap greatly.", "Its Eu has a moment of about 6 μB, which marks it as trivalent, or nearly so. The real trivalent ion has no moment in its ground state, since its orbital moment, which is left out here, cancels its spin. r²SCAN also puts its one empty majority-spin 4f level at or just above the Fermi level, which closes any real gap or makes it far too narrow.", "The magnetic order is undecided, since the lowest states are too close to rank with confidence. One of them has opposed spins and no net moment, and the values are for another. The pairs that O bridges at over 140° are Eu–O–Eu at 5.32 Å (174°) and 5.35 Å (180°).", "This is the lowest state found from 11 collinear starts. The list's distances and energies, per Eu, are from rougher runs with fewer k-points, on one structure close to the final one. With the two compared states relaxed and with the full k-points, the best other state lies 0.1 meV per Eu higher. In the rougher runs, an opposed order at +3.5 meV per Eu has a gap in r²SCAN that is 0.11 eV wider than parallel spins'. The list leaves out further states, from +6.7 up.", "The starting structure's symmetry leaves electrons in a partly filled degenerate level, so strains that split it were tried too, and led to this state.", "Parallel spins gain 123 meV per Eu on leaving the crystal's symmetry, under which the electrons share a degenerate level's orbitals equally. That comes from filling some of those orbitals rather than others, together with the distortion, and mostly from the filling if the atoms hardly move.", "Spin–orbit coupling, which the search of orders leaves out, splits an f shell's levels by itself, so the real crystal may gain nothing by distorting."]}}